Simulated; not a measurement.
{"formula": "AgBS2", "space_group": "I-42d", "property": "quasiparticle band gap", "method": {"name": "G₀W₀ from r²SCAN with the DFT code's correction for the incomplete basis, without phonons or spin–orbit coupling, but for the values that name the coupling", "program": "The DFT code, with the basis correction from", "known_error": "In our tests on 29 compounds of Ag, G₀W₀ from r²SCAN with the basis correction and the self-energy's diagonal alone missed 16 measured band gaps by 0.2 eV on average (by 7% in the median) and by 0.4 at worst, and was too wide in 4 and too narrow in 12. It lay from 0.27 eV below to 0.70 eV above the 13 measured optical gaps, which excitons can lower, and differed from them by 9% in the median. Spin–orbit coupling was included in those tests."}, "notes": ["For the gap with spin–orbit coupling, each band edge is moved as the coupling moves it in r²SCAN.", "Excitons absorb light below this gap: by some tens of meV in a covalent semiconductor, by up to several tenths of an eV in an oxide, and by 1 to 4 eV where molecular ions or separate groups, such as NO₂⁻ or VO₄³⁻, hold them.", "Coordinates of k are in the reciprocal axes of the conventional cell."], "values": {"band_gap_eV": 3.37, "gap_type": "indirect", "valence_top_at": "near k = (0.64, 0, 0)", "conduction_bottom_at": "Γ", "least_direct_gap_eV": 3.49, "least_direct_gap_at": "Γ", "numerical_error_eV": 0.25, "quasiparticle_weight_at_valence_top": 0.78, "quasiparticle_weight_at_conduction_bottom": 0.81, "gap_between_the_same_states_in_r²SCAN_eV": 2.35, "gap_between_the_same_states_with_bare_exchange_eV": 9.3, "band_gap_with_spin_orbit_eV": 3.36, "least_direct_gap_with_spin_orbit_eV": 3.49}, "structure": {"cell": {"a": 5.499, "c": 8.539}, "sites": [["Ag", "4a", 0, 0, 0], ["B", "4b", 0, 0, 0.5], ["S", "8d", 0.3397, 0.25, 0.125]], "relaxed_in": "r²SCAN", "starting_structure": "a calculated one from the Alexandria database"}, "ground_state": {"method": "r²SCAN", "program": "dft", "energy_above_hull_meV_per_atom": 44, "band_gap_eV": 2.35, "magnetic_order": "none"}, "notes_on_the_results": {"notes": ["On 64 k-points, with the screening and the empty bands cut off at 100 eV, G₀W₀'s gap is an unconverged 2.91 eV between the final edge states. Extrapolating the mesh, from 16 and 64 points, changes that by +0.01 eV. The DFT code's own correction for the incomplete basis, taken from two further runs on that finer mesh, one without it and one with it and with the program's own choice of bands and screening cutoff, changes it by +0.45 eV. An edge lies between the mesh's points, where the correction is interpolated. The numerical error is about ±0.25 eV, mostly from the basis. The basis's share of that error isn't measured for this crystal, but is taken as 40% of the correction, and at least 0.25 eV.", "The compact d levels of Ag converge very slowly with the basis in GW, so where they form a band edge, the gap rests on the DFT code's correction for that basis, and may be off by a few tenths of an eV.", "Spin–orbit coupling changes r²SCAN's gap by under 0.02 eV.", "As is usual, this G₀W₀ takes only the self-energy's diagonal, and linearises the quasiparticle equation. The weights Z are from the runs without the basis correction.", "The DFT code gives the quasiparticle levels and their correction for the basis, and our own scripts extrapolate them in k-points and interpolate them onto a denser mesh of k-points.", "The remaining notes are on the crystal's structure and ground state.", "The crystal lies 44 meV per atom above another structure of this formula, one built by analogy with a form of NaBS₂, in space group R3c."]}, "run_times": {"this_property": ["G₀W₀@r²SCAN quasiparticle energies with their ground state, 2 runs (8 atoms, 327 bands, 100 eV screening cutoff): 12 s (16 k-points) and 31 s (4×4×4 k-mesh) on 4 vCPUs (AMD EPYC).", "r²SCAN single point with band energies, 2 runs (8 atoms, 75 k-points): 4 s (bands at 6 k-points) and 8 s (bands at 2 k-points) on 4 vCPUs.", "G₀W₀@r²SCAN quasiparticle energies without the basis correction, with their ground state (8 atoms, 4×4×4 k-mesh, 327 bands, 100 eV screening cutoff): 1.8 min on 4 vCPUs (Intel Xeon).", "G₀W₀@r²SCAN quasiparticle energies with the basis correction, with their ground state (8 atoms, 4×4×4 k-mesh, 216 bands, 100 eV screening cutoff): 98 s on 4 vCPUs (Intel Xeon).", "r²SCAN+SOC single point with band energies (8 atoms, 75 k-points, with a search for the band edges over many further k-points): 20 s on 4 vCPUs (AMD EPYC 9R45).", "Together these used 19 vCPU-minutes."]}}